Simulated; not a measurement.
{"formula": "Ta3VMn2", "space_group": "P4/mmm", "property": "orbital make-up of the electronic states", "method": {"name": "r²SCAN, with Löwdin's projections of the states", "program": "our DFT code", "known_error": "In our tests on 61 crystals, our DFT code and VASP agreed within 0.05 eV on a centre and 1 point on a share nine times in ten, but another choice of orbitals often changes a share by 10 to 60% of itself, and typically moves a centre by 0.1 eV, or by 0.3 for an early metal's d and 0.7 for a metal's p."}, "notes": ["Our DFT code projects the states on free atoms' orbitals, made orthogonal by Löwdin's method, and our own script averages over energy, so counts and shares are approximate.", "A shell's centre is the mean energy of the middle 80% of its filled states, over all its element's atoms, and its marks are the means around their 10% and 90% points. Its count includes its share of the bonds, so a formally empty shell has one too.", "Energies are from the Fermi level, and states are counted down to −12 eV, or −17 for Ta 5d and V 3d. A shell may have gaps between its marks, so its centre is a mean and needn't be a level. Weight in a distant band can pull a mark far out, and the centre too.", "Densities of states are of both spins, and are converged to about 5%, except beside narrow peaks and in dips. Those at the Fermi level are averaged over about 0.1 eV, so beside a steep edge they take in its tail.", "The rest of the states lies in shells that aren't named, such as most elements' outer s, or in no orbital, as between the atoms. Most metals' empty p shells aren't projected on, so their neighbours' counts and shares take in part of that weight.", "These states are calculated without spin–orbit coupling, which would split Ta 5d."], "caution": "The crystal's structure or ground state is in some doubt; see the notes after the results.", "values": {"filled_shells": {"Ta 5d": {"electrons_per_atom": 4.0, "centre_eV": -2.45, "lower_mark_eV": -4.3, "upper_mark_eV": -0.8}, "V 3d": {"electrons_per_atom": 3.9, "centre_eV": -1.46, "lower_mark_eV": -3.4, "upper_mark_eV": -0.3}, "Mn 3d": {"electrons_per_atom": 6.0, "centre_eV": -1.81, "lower_mark_eV": -3.6, "upper_mark_eV": -0.7}}, "states_at_the_fermi_level_per_eV_per_atom": 0.52, "mean_states_per_eV_per_atom_in_ranges_from_the_fermi_level": {"−1.5 to 0 eV": 1.31, "−0.3 to 0 eV": 0.61, "0 to 0.3 eV": 0.48, "0 to 1.5 eV": 0.8}, "shares_at_the_fermi_level_percent": {"V 3d": 32, "Ta 5d": 28, "Mn 3d": 22, "the rest": 18}, "states_at_the_fermi_level_per_eV_per_atom_of_its_element": {"Ta 5d": 0.29, "V 3d": 0.99, "Mn 3d": 0.34}}, "structure": {"cell": {"a": 3.064, "c": 9.363}, "sites": [["Ta", "1a", 0, 0, 0], ["Ta", "2g", 0, 0, 0.3238], ["V", "1d", 0.5, 0.5, 0.5], ["Mn", "2h", 0.5, 0.5, 0.1617]], "relaxed_in": "r²SCAN", "starting_structure": "a calculated one from the Alexandria database"}, "ground_state": {"method": "r²SCAN", "program": "our DFT code", "energy_above_hull_meV_per_atom": 52, "magnetic_order": "antiferromagnetic"}, "notes_on_the_results": {"notes": ["Within 1.5 eV of the Fermi level the density of states, per eV and atom and averaged over about 0.1 eV, is highest (1.89) at −1.10 eV. It stays above half of that from −2.43 to −0.58 eV, which reaches beyond those 1.5 eV. Within 1.5 eV of the Fermi level it is lowest (0.34) at +0.75 eV.", "The remaining notes are on the crystal's structure and ground state.", "Only some starts reach its moments, and DFT often gives such a metal moments that the real one lacks, so this one's may not be real."]}, "run_times": {"this_property": ["Our DFT code, r²SCAN single point with density of states, 2 runs (12 atoms, 16×16×16 k-mesh for the density of states, spin-polarised): 46 s (9×9×9 k-mesh) and 91 s (13×13×13 k-mesh) on 16 vCPUs (AMD EPYC)."]}}